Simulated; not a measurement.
{"formula": "KTlTcBr6", "space_group": "P-31c", "property": "effective masses", "method": {"name": "r²SCAN+rVV10 without spin–orbit coupling or phonons, as the bare bands' conductivity masses, averaged over each edge's carriers at 300 K", "program": "The DFT code and BoltzTraP2 26.3.1"}, "notes": ["A carrier's mass is the harmonic mean over directions.", "The distance to the next band is the least at one k-point, among the states within 0.1 eV of the edge.", "Spin–orbit coupling on its heavy atoms can change the masses markedly.", "The moments are held in their order, which a real crystal may have lost at 300 K. Another order, even of nearly the same energy, can halve or double a heavy mass.", "Coordinates of k are in the reciprocal axes of the conventional cell.", "The remaining notes are on the crystal's structure and ground state.", "Without a U, the gap in r²SCAN+rVV10 of a compound with moments on an open d shell can be several times too narrow.", "r²SCAN+rVV10 can choose the wrong magnetic order, or give one to a crystal that really has none."], "caution": "Some of these results are doubtful; see the notes after them.", "structure": {"cell": {"a": 7.76, "c": 11.879}, "sites": [["K", "2c", "1/3", "2/3", 0.25], ["Tl", "2b", 0, 0, 0], ["Tc", "2d", "2/3", "1/3", 0.25], ["Br", "12i", 0.0692, 0.4019, 0.6266]], "relaxed_in": "r²SCAN+rVV10", "starting_structure": "a calculated one from the Alexandria database"}, "values": {"electron_mass_mₑ": 7.8, "electron_masses_by_direction_mₑ": {"in the ab plane": 6.1, "along c": 17}, "electron_density_of_states_mass_mₑ": 10, "effective_density_of_conduction_states_at_300_K_per_cm3": 8.1e+20, "conduction_bottom_at": "near k = (0, 0, 0.36)", "distance_to_the_next_conduction_band_of_its_spin_eV": 0.0, "hole_mass_mₑ": 0.81, "hole_masses_by_direction_mₑ": {"in the ab plane": 0.73, "along c": 1.1}, "hole_density_of_states_mass_mₑ": 0.75, "effective_density_of_valence_states_at_300_K_per_cm3": 1.6e+19, "valence_top_at": "Γ", "distance_to_the_next_valence_band_of_its_spin_eV": 0.34}, "ground_state": {"method": "r²SCAN+rVV10", "program": "dft", "energy_above_hull_meV_per_atom": 90, "magnetic_order": "antiferromagnetic"}, "notes_on_the_results": {"on_the_method": {"known_error": "We have no test on magnets or on bands as narrow as its electrons', whose masses depend strongly on the functional, and whose real carriers often hop as small polarons."}}, "run_times": {"this_property": ["r²SCAN+rVV10 single point with band energies, 7 runs (18 atoms, 81 k-points, spin-polarised): from 23 s (bands at 1 k-point) to 3.3 min (bands at 320 k-points) on 16 vCPUs, summing to 8.5 min.", "BoltzTraP2, band interpolation and Boltzmann transport (18 atoms, 14 bands, 176 irreducible k-points): 5 s on 4 vCPUs (AMD EPYC).", "Together these used 2.3 vCPU-hours."]}}